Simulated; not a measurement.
{"formula": "Sr6CoRu2O12", "space_group": "C2/m", "property": "Mössbauer parameters", "of": {"nucleus": "99Ru"}, "method": {"name": "r²SCAN", "program": "dft", "known_error": "In our tests its isomer shifts missed 11 measured ones by 0.06 mm/s on average, of a range of 1.9."}, "notes": ["Those differ slightly, which adds to the error of any difference between the runs, and can by itself fail a check.", "The parameters are for atoms at rest. Velocities are for the γ ray of 89.4 keV. They are calculated without the U, on the structure and in the magnetic order that r²SCAN+U gave. The coupling is eQVzz, for the excited level's tabulated quadrupole moment Q of +231 mb (Stone, IAEA, INDC(NDS)-0833, 2021).", "The hyperfine field rests on the calculated magnetic order, leaves out its orbital and dipolar parts, which can be as large, and isn't given as a value. In our tests on two oxides, with parallel spins, it was 0.9 and 2.9 times the measured one.", "The isomer shift is against Ru metal, from the density at the nucleus by a straight line that is fitted to the measured shifts of 11 sites. Four of those are complex ions, which we calculated in salts of our own choice. We haven't compared this nucleus's calculated couplings with measured ones.", "The gradients are those of the magnetic state, whose order, uneven filling of the orbitals or slight distortion can give a site a gradient or an asymmetry that the structure's symmetry forbids.", "The gradient at Ru depends on how its open d shell is filled, which spin–orbit coupling, left out here, can change. In our tests on four salts of Fe with nearly degenerate d orbitals, the splittings were mostly 1.6 to 3 times too large.", "The remaining notes are on the crystal's structure and ground state.", "r²SCAN+U can choose the wrong magnetic order, or give one to a crystal that really has none."], "caution": "The crystal's structure or ground state is in some doubt; see the notes after the results.", "structure": {"cell": {"a": 16.597, "b": 5.543, "c": 6.872, "beta": 113.74}, "sites": [["Sr", "4i", 0.1128, 0, 0.7102], ["Sr", "4i", 0.208, 0, 0.2898], ["Sr", "4i", 0.4515, 0, 0.7124], ["Co", "2a", 0, 0, 0], ["Ru", "4i", 0.3337, 0, 0.0008], ["O", "4e", 0.25, 0.25, 0], ["O", "4i", 0.0559, 0, 0.3296], ["O", "4i", 0.2806, 0, 0.6825], ["O", "4i", 0.3858, 0, 0.3172], ["O", "8j", 0.0865, 0.2584, -0.0001]], "relaxed_in": "r²SCAN+U (U = 2.3 eV on Co)", "starting_structure": "a guess, made by putting other elements into another crystal's structure, and relaxing or resizing it with learned potentials"}, "values": {"sites": {"Ru": {"isomer_shift_mm_per_s": 0.01, "quadrupole_coupling_mm_per_s": 0.12, "Vzz_1e21_V_per_m2": 1.51, "asymmetry": 0.17, "Vzz_axis": "towards a neighbouring O", "contact_hyperfine_field_T": null}}}, "ground_state": {"method": "r²SCAN+U", "program": "dft", "energy_above_hull_meV_per_atom": 0, "magnetic_order": "antiferromagnetic"}, "notes_on_the_results": {"notes": ["At Ru the calculation gives a contact hyperfine field of size 40.7 T.", "By the DFT code in r²SCAN the crystal has a gap, with moments of up to 1.39 μB, so these values are of another state than the DFT code's in r²SCAN+U.", "The remaining notes are on the crystal's structure and ground state.", "The electrons with a U may settle in several states, and this is the lowest that a search found in this cell.", "The crystal has moments on Ru, which has no U, and in our tests on such compounds the gap in r²SCAN+U was typically a third of HSE06's.", "The ground state leaves out spin–orbit coupling, which is strong on Ru, and can change or remove the moments, and with them the order and any gap."]}, "run_times": {"this_property": ["r²SCAN single point, 2 runs (42 atoms, spin-polarised): 67 s (24 k-points) and 95 s (80 k-points) on 16 vCPUs (AMD EPYC).", "r²SCAN single point (42 atoms, 80 k-points, spin-polarised): 42 s on 16 vCPUs (AMD EPYC).", "r²SCAN single point with electric field gradients (42 atoms, 80 k-points, spin-polarised): 1.7 min on 16 vCPUs (AMD EPYC).", "Together these used 82 vCPU-minutes."]}}